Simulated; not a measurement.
{"formula": "Sr3Ag2In3", "space_group": "Cmcm", "property": "plasma frequency and Fermi velocity", "method": {"name": "r²SCAN", "program": "The DFT code and BoltzTraP2 26.3.1", "known_error": "In our tests on 28 metals, its plasma frequencies missed the measured ones by 13% in the median and were mostly too high, most of all in the magnets Fe and FeSn, at 1.7 and 2.6 times the measured."}, "notes": ["BoltzTraP2 interpolated the bands from 1460 irreducible k-points. The sums over the Fermi surface are at 300 K, without spin–orbit coupling. The plasma frequency is Drude's, unscreened. All electrons are taken to have one mean free path λ, which isn't calculated. Correlations that make electrons heavier are left out."], "values": {"plasma_frequency_eV": 2.89, "rms_fermi_velocity_1e5_m_per_s": 3.82, "resistivity_times_mean_free_path_1e-16_ohm_m2": 25.2, "lowest_plasma_frequency_eV": 2.14, "highest_plasma_frequency_eV": 3.43, "resistivity_times_mean_free_path_along_best_axis_1e-16_ohm_m2": 19.2, "resistivity_times_mean_free_path_along_worst_axis_1e-16_ohm_m2": 43.8}, "structure": {"cell": {"a": 4.992, "b": 11.383, "c": 16.654}, "sites": [["Sr", "4c", 0, 0.1237, 0.25], ["Sr", "8f", 0, 0.4099, 0.1079], ["Ag", "8f", 0, 0.2948, 0.5995], ["In", "4c", 0, 0.8259, 0.25], ["In", "8f", 0, 0.1205, 0.0388]], "relaxed_in": "r²SCAN", "starting_structure": "a calculated one from the Alexandria database"}, "ground_state": {"method": "r²SCAN", "program": "dft", "energy_above_hull_meV_per_atom": 37, "magnetic_order": "none"}, "notes_on_the_results": {"notes": ["The plasma frequency is 3.43 eV along a, 2.96 along c and 2.14 along b, with a root mean square of 2.89. On their own k-mesh, these sums have 0.65 states per eV and atom at the Fermi level.", "The resistivity times λ is 19.2 × 10⁻¹⁶ Ω m² along a, 22.6 along c and 43.8 along b, with a harmonic mean of 25.2."]}, "run_times": {"this_property": ["r²SCAN single point with band energies, 10 runs (16 atoms, 120 k-points): from 19 s (bands at 42 k-points) to 77 s (bands at 320 k-points) on 16 vCPUs (AMD EPYC), summing to 9.0 min.", "BoltzTraP2, band interpolation and Boltzmann transport, 5 runs (16 atoms, 11 bands): from 2 s (96 irreducible k-points) to 15 s (1,460 irreducible k-points) on 4 vCPUs (AMD EPYC), summing to 29 s.", "Together these used 2.4 vCPU-hours."]}}